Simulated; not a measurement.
{"formula": "Y3Fe2Ga9", "space_group": "Immm", "property": "magnetic ground state among collinear orders", "method": {"name": "r²SCAN", "program": "dft", "known_error": "On metals of V to Ni other than oxides and halides in our tests, it told rightly whether a magnet has a net moment or is an antiferromagnet in 82 of 96, made strong magnets' net moments 14% too large on average, and gave moments to 13 of 22 that have no magnetic order. Its competing phases and elements may have used any of our builds. Put on one zero, their energies agreed within 0.13 meV per atom in nine of ten, but about one magnetic run in fifty ended in another state."}, "notes": ["The moments are spins alone, and a site's is that within a sphere whose radius is about 0.4 of its atom's shortest bond.", "A label such as Y1 counts that element's sites, in the structure's order.", "r²SCAN puts the magnetic metals Cr, Fe and Co too low in energy beside many of their compounds, so one that has been made can seem unstable, most of all where that element is among its competing phases.", "Plain r²SCAN's moments in the antiferromagnetic metals that we tested were about right where the measured ones are large, but 1 to 2 μB too high where those are about 2 μB or less. Plain r²SCAN also gives moments, small or large, to many metals that have no magnetic order."], "caution": "Some of these results are doubtful; see the notes after them.", "values": {"magnetic_order": "antiferromagnetic", "kind_of_order_is_decided_in_this_method": true, "net_moment_μB_per_formula_unit": 0.0, "site_moments_μB": {"Y1": [0.09, -0.09], "Y2": [0.06, -0.06], "Fe": [2.35, -2.35], "Ga1": [0.03, -0.03]}, "list_of_orders": [{"order": "the ground state's order (spins opposed in none of the Fe–Fe pairs at 3.60 Å, none at 4.20 Å, none at 5.84 Å and all at 6.64 Å)", "energy_meV_per_magnetic_atom": -13.1}, {"order": "parallel spins", "energy_meV_per_magnetic_atom": 0}, {"order": "spins opposed in all of the Fe–Fe pairs at 3.60 Å, all at 4.20 Å, all at 5.84 Å and half at 6.64 Å", "energy_meV_per_magnetic_atom": 2.9}, {"order": "spins opposed in none of the Fe–Fe pairs at 3.60 Å, all at 4.20 Å, all at 5.84 Å and half at 6.64 Å", "energy_meV_per_magnetic_atom": 9.8}]}, "structure": {"cell": {"a": 4.202, "b": 9.435, "c": 12.405}, "sites": [["Y", "2a", 0, 0, 0], ["Y", "4i", 0, 0, 0.3074], ["Fe", "4h", 0, 0.1919, 0.5], ["Ga", "2d", 0.5, 0, 0.5], ["Ga", "8l", 0, 0.2831, 0.1305], ["Ga", "8l", 0, 0.3635, 0.3454]], "relaxed_in": "r²SCAN", "starting_structure": "a calculated one from the Alexandria database"}, "ground_state": {"method": "r²SCAN", "program": "dft", "energy_above_hull_meV_per_atom": 33}, "notes_on_the_results": {"notes": ["By their coarse meshes of k-points, the list's energies can be several meV off.", "Spins are parallel out to 5.81 Å, and opposed in all of the Fe–Fe pairs at 6.64 Å and in none at 7.17 Å. The spins form alternating (001) layers, 6.2 Å apart.", "This is the lowest state found from 16 collinear starts. The list's distances and energies, per Fe, are from rougher runs with fewer k-points, on the structure relaxed from parallel spins. With the two compared states relaxed and with the full k-points, this state lies 11.3 meV per Fe below parallel spins. The list leaves out further states, from +20 up."]}}